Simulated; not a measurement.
{"formula": "ScCuSi", "space_group": "Pnma", "property": "Bader charges", "method": {"name": "r²SCAN, with Bader's analysis of the density", "program": "our DFT code", "known_error": "In our tests on over 100 crystals, our DFT code's and VASP's mean charges of an element differed by 0.01 e in the median, and by about 0.3 e at most, in perchlorates, where our DFT code's match a calculation with all the electrons."}, "notes": ["A Bader charge is not an oxidation state: in a salt it's usually smaller, and in an alloy it also counts how the atoms share the space.", "Our own script averages the atoms' charges, and gives any maximum of the density on a bond between two like atoms of a non-metal or metalloid to those atoms.", "Electrons between the atoms, as in an electride, count as an atom's unless the density has a maximum there."], "values": {"mean_charges_e": {"Sc": 1.56, "Cu": -0.49, "Si": -1.07}, "mean_basin_volumes_Å3": {"Sc": 11.0, "Cu": 15.0, "Si": 20.6}}, "structure": {"cell": {"a": 6.553, "b": 3.972, "c": 7.163}, "sites": [["Sc", "4c", 0.0065, 0.25, 0.197], ["Cu", "4c", 0.1593, 0.25, 0.5681], ["Si", "4c", 0.2739, 0.25, 0.8938]], "relaxed_in": "r²SCAN", "starting_structure": "a calculated one from the Materials Project"}, "ground_state": {"method": "r²SCAN", "program": "our DFT code", "energy_above_hull_meV_per_atom": 0, "magnetic_order": "none"}, "run_times": {"this_property": ["Our DFT code, r²SCAN single point with Bader charges (12 atoms, 450 k-points): 40 s on 4 vCPUs (AMD EPYC)."]}}